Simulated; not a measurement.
{"formula": "La3PdSi2", "space_group": "Pnma", "property": "relaxed structure and formation energy", "method": {"name": "r²SCAN", "program": "dft", "known_error": "On alloys and other crystals with few anions or none in our tests, it missed measured formation enthalpies by 0.05 eV per atom and volumes by 1.5% on average. Its competing phases and elements may have used any of our builds. Put on one zero, their energies agreed within 0.13 meV per atom in nine of ten, but about one magnetic run in fifty ended in another state."}, "notes": ["The hull is built from a list of measured and predicted phases of these elements, in the same method. Most of those were relaxed by a learned potential and then loosely by DFT, which in a few left the potential's cell as it was.", "In our tests the cohesive energies of 22 transition metals missed by 0.4 eV per atom on average, and a compound carries its elements' errors in proportion.", "The states at the Fermi level are averaged over about 0.1 eV.", "A label such as La1 counts that element's sites, in the structure's order.", "The formation energy is relative to double hcp La, fcc Pd (ferromagnetic in r²SCAN, unlike the real metal; the moments lower that metal by about 10 meV per Pd atom) and diamond Si.", "Our list of phases has no other structure of this formula, so none was compared."], "caution": "Some of these results are doubtful; see the notes after them.", "structure": {"cell": {"a": 12.065, "b": 4.433, "c": 12.104}, "sites": [["La", "4c", 0.0578, 0.25, 0.1285], ["La", "4c", 0.2132, 0.25, 0.8075], ["La", "4c", 0.3798, 0.25, 0.0575], ["Pd", "4c", 0.1259, 0.25, 0.3715], ["Si", "4c", 0.3062, 0.25, 0.4949], ["Si", "4c", 0.4761, 0.25, 0.8132]], "relaxed_in": "r²SCAN", "before_relaxation": {"source": "a calculated one from the Alexandria database", "space_group": "Pnma", "cell": {"a": 12.055, "b": 4.43, "c": 11.902}, "sites": [["La", "4c", 0.0553, 0.25, 0.1239], ["La", "4c", 0.2108, 0.25, 0.8065], ["La", "4c", 0.379, 0.25, 0.0588], ["Pd", "4c", 0.1274, 0.25, 0.3689], ["Si", "4c", 0.3064, 0.25, 0.4959], ["Si", "4c", 0.4764, 0.25, 0.8134]]}}, "values": {"formation_energy_eV_per_atom": -0.832, "energy_above_hull_meV_per_atom": 1, "cohesive_energy_eV_per_atom": 5.04, "band_gap_eV": 0.0, "states_at_fermi_level_per_eV_per_atom": 0.45, "unenhanced_sommerfeld_coefficient_mJ_per_K2_per_mol_of_atoms": 1.07, "density_g_per_cm3": 5.94, "volume_Å3_per_atom": 26.97, "magnetic_order": "ferromagnetic", "kind_of_order_is_decided_in_this_method": false, "net_moment_μB_per_formula_unit": 0.94, "dimensions_of_bonding": 3, "is_polar": false, "nearest_neighbours_Å": {"Pd–Si": 2.63, "La–Pd": 3.05}, "neighbours": {"La1": "1 Pd at 3.05 Å, 5 Si (2 at 3.17, 2 at 3.20 and 1 at 3.38 Å) and 7 La at 3.98 to 4.15 Å", "La2": "2 Pd at 3.05 Å, 5 Si (4 at 3.17 to 3.21 and 1 at 3.95 Å) and 5 La (1 at 3.63, 2 at 3.91 and 2 at 4.03 Å)", "La3": "3 Pd (1 at 3.09 and 2 at 3.16 Å), 5 Si (1 at 3.18, 2 at 3.22 and 2 at 3.24 Å) and 6 La (1 at 3.63, 4 at 3.91 and 1 at 3.98 Å)", "Pd": "3 Si (2 at 2.63 and 1 at 2.64 Å) and 6 La (3 at 3.05, 1 at 3.09 and 2 at 3.16 Å)", "Si1": "1 Pd at 2.64 Å and 8 La (7 at 3.18 to 3.38 and 1 at 3.95 Å)", "Si2": "2 Pd at 2.63 Å (115° apart) and 7 La at 3.17 to 3.22 Å"}, "lowest_mixture_of_other_formulas": [{"formula": "La4Si3", "space_group": "I-43d", "share_of_atoms": 0.583, "formation_energy_eV_per_atom": -0.762, "structure_is_by_analogy": true}, {"formula": "LaPdSi", "space_group": "P2_1/c", "share_of_atoms": 0.25, "formation_energy_eV_per_atom": -0.994, "structure_is_from": "the Materials Project"}, {"formula": "LaPd", "space_group": "Cmcm", "share_of_atoms": 0.167, "formation_energy_eV_per_atom": -0.844, "structure_is_from": "the Materials Project"}], "energy_above_that_mixture_meV_per_atom": 1}, "notes_on_the_results": {"notes": ["DFT reaches this structure both by itself and after a learned potential has taken the relaxation's first steps. No distortion of lower symmetry was looked for, except any that an order of spins or orbitals brings, so the crystal may be unstable against one.", "The magnetic order is undecided, since a rougher run with opposed spins, which are slight within the atomic spheres, ended near or below parallel spins and wasn't followed up. DFT often gives a metal weak moments that the real one lacks, so this one's may not be real."]}, "run_times": {"relaxation_and_ground_state": ["The learned potential PET-MAD, first guess at the structure, which DFT may not use (24 atoms): 15 s on 4 vCPUs (AMD EPYC).", "r²SCAN single point, 3 runs (24 atoms): from 34 s (48 k-points, light settings) to 88 s (20 k-points, spin-polarised) on 4 vCPUs (AMD EPYC), summing to 3.3 min.", "r²SCAN single point, 11 runs: from 25 s (24 atoms, 144 k-points) to 1.8 min (48 atoms, 24 k-points, spin-polarised, light settings) on 16 vCPUs, summing to 8.4 min.", "r²SCAN relaxation, 3 runs (24 atoms): from 32 s (81 k-points, 6 steps) to 2.2 min (72 k-points, spin-polarised, 8 steps) on 16 vCPUs (AMD EPYC), summing to 3.5 min.", "r²SCAN single point with band energies (24 atoms, 144 k-points, bands at 74 k-points, spin-polarised): 2.2 min on 16 vCPUs (AMD EPYC).", "Together these used 4.0 vCPU-hours."]}}